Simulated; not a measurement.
{"formula": "SrTaF7", "space_group": "P2_1/m", "property": "surface energy and band edges", "of": {"face": "(0 0 1)", "termination": "half a plane of F, with half a plane of F at 0.65 Å and TaF2 at 1.79 Å beneath it as cut"}, "method": {"name": "r²SCAN on a slab, with HSE06 for the band edges that are marked so", "program": "dft", "known_error": "In our tests on ten faces, ionisation energies were on average 0.4 eV off in HSE06 and 0.8 in r²SCAN, and up to 1.1 and 1.7 too low (MgO), and seven faces' affinities 0.3 and 0.4 eV off on average, and up to 0.9 and 1.2; the surface energy is untested."}, "notes": ["The band edges are the crystal's own, and leave out the face's states in the gap.", "The cut isn't flat, but goes round some atoms.", "The cut breaks 11.4 Sr–F (2.48 to 2.57 Å) bonds per nm², for the two new faces together.", "The slab is bare and stoichiometric. A learned potential (PET-OMat) chose its cut and starting positions, from which r²SCAN relaxed it, with its middle held. A reconstruction may have been missed.", "The values leave out spin–orbit coupling.", "The remaining notes are on the crystal's structure and ground state.", "The gap of a halide in r²SCAN is typically 25 to 35% too narrow, by our tests."], "caution": "Some of these results are doubtful; see the notes after them.", "structure": {"cell": {"a": 4.875, "b": 7.218, "c": 6.718, "beta": 94.29}, "sites": [["Sr", "2e", 0.031, 0.25, 0.3169], ["Ta", "2e", 0.4644, 0.25, 0.7817], ["F", "2e", 0.1671, 0.25, 0.9542], ["F", "2e", 0.5837, 0.25, 0.5053], ["F", "2e", 0.649, 0.25, 0.0514], ["F", "4f", 0.1923, 0.0758, 0.6412], ["F", "4f", 0.3239, 0.5264, 0.2155]], "relaxed_in": "r²SCAN", "starting_structure": "a calculated one from the Materials Project", "slab": {"atoms": 54, "thickness_A": 20.1, "surface_cell": {"a": 4.87, "b": 7.22, "gamma": 90.0}}}, "values": {"surface_energy_J_per_m2": 0.45, "ionisation_energy_eV": 10.17, "electron_affinity_eV": 3.86, "ionisation_energy_hse06_eV": 11.38, "electron_affinity_hse06_eV": 3.48, "gap_at_face_eV": 5.67, "filled_surface_states_above_valence_top_eV": 0.63, "tensile_surface_stress_averaged_over_directions_N_per_m": 1.1, "outer_atoms_move_out_from_slab_middle_A": {"F": -0.06}}, "ground_state": {"method": "r²SCAN", "program": "dft", "energy_above_hull_meV_per_atom": 0, "magnetic_order": "none"}, "notes_on_the_results": {"notes": ["The gap is wider than any in our tests, so the band edges may be off by more than in those."]}, "run_times": {"this_property": ["The learned potential PET-OMat, first guess at the structure, which DFT may not use (18 atoms): 15 s on 4 vCPUs (AMD EPYC).", "The learned potential PET-OMat, screening and relaxations of candidate slabs, 3 runs (at most 128 atoms): from 1.9 min (1 face) to 10 min (15 faces) on 16 vCPUs (AMD EPYC), summing to 15 min.", "r²SCAN relaxation in a fixed cell, 8 runs (cell with vacuum): from 21 s (36 atoms, 12 k-points, 7 steps) to 47 s (90 atoms, 9 k-points, 7 steps) on 16 vCPUs (AMD EPYC), summing to 4.1 min.", "r²SCAN single point, 8 runs (cell with vacuum): from 11 s (36 atoms, 15 k-points) to 29 s (90 atoms, 9 k-points) on 16 vCPUs (AMD EPYC), summing to 2.4 min.", "r²SCAN single point, 7 runs: from 12 s (18 atoms, 54 k-points) to 61 s (54 atoms, 4 k-points, cell with vacuum) on 4 vCPUs (AMD EPYC), summing to 3.6 min.", "r²SCAN single point with band energies, 4 runs (cell with vacuum): from 47 s (54 atoms, 15 k-points, bands at 22 k-points) to 62 s (90 atoms, 9 k-points, bands at 16 k-points) on 16 vCPUs (AMD EPYC), summing to 3.7 min.", "r²SCAN single point with band energies, 2 runs (18 atoms, bands at 1 k-point): 10 s (24 k-points) and 12 s (36 k-points) on 4 vCPUs (AMD EPYC).", "HSE06 single point with band energies (18 atoms, 24 k-points, bands at 2 k-points): 18 s on 16 vCPUs (AMD EPYC).", "HSE06 single point, 4 runs (cell with vacuum): from 3.2 min (36 atoms, 6 k-points) to 16 min (54 atoms, 4 k-points) on 16 vCPUs (AMD EPYC), summing to 38 min.", "Together these used 17 vCPU-hours.", "These runs were for 4 cuts of its faces together."]}}